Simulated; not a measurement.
{"formula": "Ca2Ru2BP2", "space_group": "C2/m", "property": "plasma frequency and Fermi velocity", "method": {"name": "r²SCAN", "program": "The DFT code and BoltzTraP2 26.3.1", "known_error": "In our tests on 28 metals, its plasma frequencies missed the measured ones by 13% in the median and were mostly too high, most of all in the magnets Fe and FeSn, at 1.7 and 2.6 times the measured."}, "notes": ["BoltzTraP2 interpolated the bands from 466 irreducible k-points. The sums over the Fermi surface are at 300 K, without spin–orbit coupling. The plasma frequency is Drude's, unscreened. All electrons are taken to have one mean free path λ, which isn't calculated. Correlations that make electrons heavier are left out."], "structure": {"cell": {"a": 11.123, "b": 4.001, "c": 6.9, "beta": 125.93}, "sites": [["Ca", "4i", 0.435, 0, 0.6833], ["Ru", "4i", 0.1982, 0, 0.0821], ["B", "2a", 0, 0, 0], ["P", "4i", 0.1869, 0, 0.7328]], "relaxed_in": "r²SCAN", "starting_structure": "a calculated one from the Alexandria database"}, "values": {"plasma_frequency_eV": 3.68, "rms_fermi_velocity_1e5_m_per_s": 5.68, "resistivity_times_mean_free_path_1e-16_ohm_m2": 21.2, "lowest_plasma_frequency_eV": 1.55, "highest_plasma_frequency_eV": 5.6, "resistivity_times_mean_free_path_along_best_axis_1e-16_ohm_m2": 9.18, "resistivity_times_mean_free_path_along_worst_axis_1e-16_ohm_m2": 114}, "ground_state": {"method": "r²SCAN", "program": "dft", "energy_above_hull_meV_per_atom": 53, "magnetic_order": "none"}, "notes_on_the_results": {"notes": ["The plasma frequency is 5.60 eV along b, 2.62 at 13° from a and 1.55 at 13° from the normal to the ab plane, with a root mean square of 3.68. On their own k-mesh, these sums have 0.29 states per eV and atom at the Fermi level.", "The resistivity times λ is 9.18 × 10⁻¹⁶ Ω m² along b, 42.4 at 11° from a and 114 at 11° from the normal to the ab plane, with a harmonic mean of 21.2."]}, "run_times": {"this_property": ["r²SCAN single point with band energies, 3 runs (7 atoms, 360 k-points): from 7 s (bands at 466 k-points) to 14 s (bands at 164 k-points) on 16 vCPUs, summing to 33 s.", "BoltzTraP2, band interpolation and Boltzmann transport, 2 runs (7 atoms, 4 bands): 3 s (164 irreducible k-points) and 3 s (466 irreducible k-points) on 4 vCPUs (AMD EPYC).", "Together these used 9.2 vCPU-minutes."]}}